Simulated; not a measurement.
{"formula": "Ba3In4Sn4", "space_group": "Immm", "property": "Mössbauer parameters", "of": {"nucleus": "119Sn"}, "method": {"name": "r²SCAN", "program": "dft", "known_error": "In our tests its isomer shifts missed 27 measured ones by 0.12 mm/s on average, and its splittings were typically a quarter off, and too large for tin(II)."}, "notes": ["The parameters are for atoms at rest. Velocities are for the γ ray of 23.87 keV. The splitting has the sign of eQVzz, for the excited level's tabulated quadrupole moment Q of −132 mb (Stone, IAEA, INDC(NDS)-0833, 2021). A site's number counts its element's sites in the structure's order.", "The isomer shift is against CaSnO₃ or SnO₂, from the density at the nucleus by a straight line that is fitted to the measured shifts of 27 sites. How well it ranks similar crystals hasn't been tested.", "Spin–orbit coupling is left out, which can move the gradients at and beside In and Sn. In our tests it moved some heavy elements' by next to nothing, and Bi's in Bi₂Se₃ by over half."], "values": {"sites": {"Sn1": {"isomer_shift_mm_per_s": 2.13, "quadrupole_splitting_mm_per_s": 1.83, "Vzz_1e21_V_per_m2": -22.0, "asymmetry": 0.13, "Vzz_axis": "along a"}, "Sn2": {"isomer_shift_mm_per_s": 2.43, "quadrupole_splitting_mm_per_s": 1.16, "Vzz_1e21_V_per_m2": -13.0, "asymmetry": 0.68, "Vzz_axis": "along c"}}, "mean_isomer_shift_mm_per_s": 2.28}, "structure": {"cell": {"a": 5.396, "b": 7.96, "c": 16.853}, "sites": [["Ba", "2a", 0, 0, 0], ["Ba", "4j", 0.5, 0, 0.3742], ["In", "8l", 0, 0.3039, 0.3299], ["Sn", "4h", 0, 0.184, 0.5], ["Sn", "4i", 0, 0, 0.213]], "relaxed_in": "r²SCAN", "starting_structure": "a calculated one from the Alexandria database"}, "ground_state": {"method": "r²SCAN", "program": "dft", "energy_above_hull_meV_per_atom": 70, "magnetic_order": "none"}, "notes_on_the_results": {"notes": ["By Löwdin's projections, Sn1's valence shell holds 1.37 s and 2.85 p electrons, of which the p orbital along the axis of Vzz holds 1.16 electrons, and the two across it 0.84 each on average; Sn2's valence shell holds 1.44 s and 2.62 p electrons, of which the p orbital along the axis of Vzz holds 0.99 electrons, and the two across it 0.82 each on average. These counts move charge from anions to cations, so they compare only between sites with like neighbours, and to about 0.03 electron. In our tests such counts followed large changes of a gradient, but not always those of about 10%. In a few test crystals an s electron was worth about +3.6 mm/s of shift, and a p electron −0.4."]}, "run_times": {"this_property": ["r²SCAN single point with electric field gradients (11 atoms, 540 k-points): 15 s on 16 vCPUs (AMD EPYC).", "r²SCAN single point with electric field gradients (11 atoms, 243 k-points): 34 s on 4 vCPUs (AMD EPYC).", "r²SCAN single point (11 atoms, 243 k-points): 46 s on 4 vCPUs (AMD EPYC).", "Together these used 9.3 vCPU-minutes."]}}